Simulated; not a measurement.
{"formula": "TlDyP2Se6", "space_group": "P2_1", "property": "refractive index and optical absorption", "method": {"name": "r²SCAN+rVV10 by independent particles, moved to HSE06's gap, without excitons, local fields, phonons or spin–orbit coupling", "program": "our DFT code"}, "notes": ["If p, d or f levels of Tl form a band edge, spin–orbit coupling mixes them, which can brighten a weak or forbidden transition, though not one that parity forbids, and can shrink the spread between polarisations. The 4f electrons of Dy are held in the core, so every transition from or to them is missing, and the real crystal can absorb light below these onsets.", "The onsets share the error of HSE06's gap. In our tests on six semiconductors with 4f electrons in the core, HSE06's gap was narrower than the measured one, mostly an edge of absorption, by 0.35 eV on average and by up to 0.6.", "Coordinates of k are in the reciprocal axes of the conventional cell.", "The remaining notes are on the crystal's structure and ground state.", "Dy is calculated as trivalent, with its 4f electrons held in the core, so their moment and levels are left out. Its PAW file is pslibrary's, regenerated with an added f projector that was set by agreement with VASP.", "The gap in r²SCAN+rVV10 is typically 20 to 30% too narrow, by our tests.", "The ground state's values with spin–orbit coupling are our DFT code's without it, plus the changes that VASP finds in r²SCAN, since our DFT code can't add it with our PAW files that hold 4f electrons in the core."], "values": {"refractive_index_at_long_wavelengths": 2.77, "electronic_permittivity": 7.7, "refractive_index_at_589_nm": 3.07, "refractive_index_at_589_nm_by_polarisation": {"along b": 3.04, "at 16° from a": 3.04, "at 17° from c": 3.14}, "birefringence_at_long_wavelengths": 0.094, "birefringence_at_589_nm": 0.096, "abbe_number": null, "onset_of_direct_absorption_at_1_per_μm_eV": 2.43, "onset_above_band_gap_eV": 0.36, "onset_of_direct_absorption_at_10_per_μm_eV": 2.88, "direct_absorption_at_589_nm_per_μm": 0, "efficiency_of_an_ideal_solar_cell_0.5_μm_thick_by_direct_absorption_percent": 11.7}, "structure": {"cell": {"a": 6.751, "b": 7.52, "c": 10.17, "beta": 90.84}, "sites": [["Tl", "2a", 0.1813, 0, 0.4913], ["Dy", "2a", 0.2858, 0.7771, 0.9981], ["P", "2a", 0.1864, 0.2862, 0.8228], ["P", "2a", 0.3131, 0.5065, 0.7017], ["Se", "2a", 0.0924, 0.691, 0.2596], ["Se", "2a", 0.1001, 0.7187, 0.7303], ["Se", "2a", 0.1275, 0.412, 0.0161], ["Se", "2a", 0.3525, 0.411, 0.5063], ["Se", "2a", 0.4253, 0.0852, 0.8287], ["Se", "2a", 0.4266, 0.0871, 0.1737]], "relaxed_in": "r²SCAN+rVV10", "starting_structure": "a calculated one from the Materials Project"}, "ground_state": {"method": "r²SCAN+rVV10", "program": "our DFT code", "energy_above_hull_meV_per_atom": 0, "magnetic_order_without_4f_moments": "none"}, "notes_on_the_results": {"notes": ["Every transition is moved up by 0.48 eV, which makes the least direct gap 2.34 eV, as in HSE06. The band gap in HSE06 is 2.06 eV, and without phonons nothing is absorbed between the two.", "The transition across r²SCAN+rVV10's least direct gap, at the zone-boundary point k = (0, 0, 0.5), is weak: its Kane energy 2|p|²/m is 0.02 eV, as a mean over polarisations. The first transition at that point whose mean Kane energy is 1 eV or more lies 1.33 eV higher.", "Some polarisation reaches 1 per μm at 2.41 eV, and at 2.49 eV all of them do, a spread of 0.09 eV. The first polarisation lies along b and the last at 28° from a, 90° apart.", "Up to 9 eV, the mean ε₂, smoothed, has a peak of 11 at 4.5 eV.", "The mean index rises by 0.3759 from 656 to 486 nm, for an Abbe number of 5.5, which doesn't count, since the crystal absorbs at or near those wavelengths.", "Sunlight (AM1.5G) offers 13.2 mA/cm² above the band gap of 2.06 eV, of which a film 500 nm thick on a mirror, with no reflection at its front, absorbs 7.3 by direct transitions. With only the radiative loss of a perfect absorber with that gap, a film's efficiency would be 11.7%."], "on_the_method": {"known_error": "We have no test with 4f electrons held in the core, and in our tests on 54 other crystals with direct gaps over 1.2 eV, it missed the refractive index measured below the gap by 3% on average."}}, "run_times": {"this_property": ["Our DFT code, HSE06 single point with band energies (20 atoms, 24 k-points, bands at 5 k-points): 7.2 min on 32 vCPUs (AMD EPYC).", "Our DFT code, r²SCAN+rVV10 single point with independent-particle optics, 2 runs (20 atoms, 36 k-points): 34 s (1 k-point for the optics, 46 empty bands) and 6.1 min (104 empty bands) on 16 vCPUs (AMD EPYC).", "Together these used 5.6 vCPU-hours."]}}